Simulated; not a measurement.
{"formula": "Na4SnS4", "space_group": "P-42_1c", "property": "Seebeck coefficient against doping and temperature", "of": {"carriers": "holes"}, "method": {"name": "Boltzmann equation at a constant relaxation time, on r²SCAN's bands with spin–orbit coupling", "program": "The DFT code and BoltzTraP2 26.3.1", "known_error": "In our only tests with gaps over 1 eV in r²SCAN, on three oxides and TiCoSb, whose gaps reach 2.2 eV, it fell short of all 14 measured coefficients, typically by a third."}, "notes": ["BoltzTraP2 interpolated the bands from 59 k-points that symmetry leaves distinct, and misses further points near the edges by about 2 meV.", "Each mass is that of one parabolic band with as many holes and the same conductivity or Seebeck coefficient.", "The values without an axis are for grains of all orientations side by side.", "While one sign of carrier conducts, the coefficient depends on how the relaxation time changes with energy, and not on its length. The second set of values has scattering in proportion to the density of states, which in doped crystals missed measurements by more, nearly always falling short, and sometimes had the wrong sign.", "Doping only moves the Fermi level in the static crystal's bands, which is crude at 10²¹ per cm³. Phonon drag and polarons are left out, and whether the crystal can be so doped or so heated isn't calculated.", "The remaining notes are on the crystal's structure and ground state.", "The gap in r²SCAN is typically 20 to 30% too narrow, by our tests."], "caution": "Some of these results are doubtful; see the notes after them.", "structure": {"cell": {"a": 7.827, "c": 6.965}, "sites": [["Na", "8e", 0.0925, 0.303, 0.4702], ["Sn", "2a", 0, 0, 0], ["S", "8e", 0.0943, 0.7605, 0.8107]], "relaxed_in": "r²SCAN", "starting_structure": "a calculated one from the Materials Project"}, "values": {"net_doping_per_cm3": [1e+18, 1e+19, 1e+20, 1e+21], "seebeck_coefficient_microvolt_per_K": {"300 K": [606, 408, 218, 76], "600 K": [710, 512, 317, 144], "900 K": [769, 570, 373, 186]}, "seebeck_coefficient_with_scattering_by_density_of_states_microvolt_per_K": {"300 K": [541, 344, 157, 11], "600 K": [637, 438, 243, 67], "900 K": [698, 500, 302, 116]}, "seebeck_coefficient_by_axis_microvolt_per_K": {"a": {"300 K": [608, 410, 220, 80], "600 K": [714, 516, 321, 147], "900 K": [771, 573, 376, 187]}, "c": {"300 K": [601, 404, 213, 61], "600 K": [697, 499, 304, 129], "900 K": [759, 561, 364, 179]}}, "conductivity_over_relaxation_time_1e18_per_ohm_m_s": {"300 K": [0.019, 0.19, 1.8, 13], "600 K": [0.013, 0.13, 1.3, 10], "900 K": [0.0092, 0.092, 0.9, 7.7]}, "conductivity_over_relaxation_time_by_axis_1e18_per_ohm_m_s": {"a": {"300 K": [0.022, 0.22, 2.1, 15], "600 K": [0.015, 0.15, 1.5, 12], "900 K": [0.011, 0.11, 1.1, 9.2]}, "c": {"300 K": [0.014, 0.14, 1.3, 8.6], "600 K": [0.0087, 0.087, 0.84, 6.2], "900 K": [0.0058, 0.058, 0.56, 4.7]}}, "fermi_level_below_the_valence_band_top_eV": {"300 K": [-0.12, -0.06, 0.01, 0.12], "600 K": [-0.31, -0.19, -0.07, 0.08], "900 K": [-0.53, -0.35, -0.17, 0.03]}, "conductivity_mass_in_electron_masses": {"300 K": [1.5, 1.5, 1.5, 2.2], "600 K": [2.2, 2.2, 2.2, 2.8], "900 K": [3.1, 3.1, 3.1, 3.7]}, "seebeck_mass_in_electron_masses": {"300 K": [2.4, 2.4, 2.4, 2.6], "600 K": [2.7, 2.7, 2.7, 2.9], "900 K": [2.8, 2.8, 2.8, 2.8]}, "highest_power_factor_over_relaxation_time_1e10_W_per_m_K2_s": {"300 K": 9.9, "600 K": 21, "900 K": 27}, "doping_at_that_power_factor_per_cm3": {"300 K": 3e+20, "600 K": 7e+20, "900 K": 1e+21}, "seebeck_coefficient_at_that_power_factor_microvolt_per_K": {"300 K": 149, "600 K": 166, "900 K": 186}, "gap_of_these_bands_eV": 2.64}, "ground_state": {"method": "r²SCAN", "program": "dft", "energy_above_hull_meV_per_atom": 0, "magnetic_order": "none"}, "notes_on_the_results": {"notes": ["The bands have a gap of 2.64 eV, against a gap of 2.64 eV without spin–orbit coupling.", "Within 0.3 eV of their top, the valence bands have maxima at Γ (one valley, shared by 2 bands), at X (2 valleys, in one spin–orbit branch, 0.17 eV lower), at Γ (one valley, 0.18 eV lower) and at Γ (one valley, 0.25 eV lower). Valleys with a barrier of under 15 meV between them count as one. Where the coupling parts the spins, a valley that is named for a point may lie beside it.", "The highest power factor is sought among the dopings of 10¹⁷ to 10²¹ per cm³ that give the coefficient the carriers' own sign, and leave the Fermi level within 0.5 eV of the gap. At 900 K it is still rising at one of those limits."]}, "run_times": {"this_property": ["r²SCAN+SOC single point with band energies (18 atoms, 24 k-points, bands at 18 k-points): 71 s on 4 vCPUs (Intel Xeon 6975P-C).", "r²SCAN+SOC single point with band energies, 2 runs (18 atoms, 24 k-points): 34 s (bands at 17 k-points) and 40 s (bands at 52 k-points) on 16 vCPUs.", "BoltzTraP2, band interpolation and Boltzmann transport (18 atoms, 28 bands, 59 irreducible k-points): 6 s on 4 vCPUs (AMD EPYC).", "BoltzTraP2, band interpolation and search for valleys (18 atoms, 28 bands, 59 irreducible k-points): 3 s on 4 vCPUs (AMD EPYC).", "Together these used 25 vCPU-minutes."]}}